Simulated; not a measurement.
{"formula": "VAlB4", "space_group": "P6/mmm", "property": "relaxed structure and formation energy", "method": {"name": "r²SCAN", "program": "dft", "known_error": "On magnetic metals in our tests, it missed measured formation enthalpies by 0.08 eV per atom and volumes by 2% on average. Its competing phases and elements may have used any of our builds. Put on one zero, their energies agreed within 0.13 meV per atom in nine of ten, but about one magnetic run in fifty ended in another state."}, "notes": ["A learned potential took the relaxation's first steps, and DFT finished it. No distortion of lower symmetry was looked for, except any that an order of spins or orbitals brings, so the crystal may be unstable against one.", "The hull is built from a list of measured and predicted phases of these elements, in the same method. Most of those were relaxed by a learned potential and then loosely by DFT, which in a few left the potential's cell as it was.", "In our tests the cohesive energies of 22 transition metals missed by 0.4 eV per atom on average, and a compound carries its elements' errors in proportion.", "The states at the Fermi level are averaged over about 0.1 eV.", "The formation energy is relative to bcc V, fcc Al and α-rhombohedral B."], "caution": "Some of these results are doubtful; see the notes after them.", "values": {"formation_energy_eV_per_atom": -0.38, "energy_above_hull_meV_per_atom": 39, "cohesive_energy_eV_per_atom": 5.88, "band_gap_eV": 0.0, "states_at_fermi_level_per_eV_per_atom": 0.16, "unenhanced_sommerfeld_coefficient_mJ_per_K2_per_mol_of_atoms": 0.38, "density_g_per_cm3": 4.11, "volume_Å3_per_atom": 8.16, "magnetic_order": "antiferromagnetic", "kind_of_order_is_decided_in_this_method": true, "net_moment_μB_per_formula_unit": 0.0, "dimensions_of_bonding": 3, "is_polar": false, "nearest_neighbours_Å": {"B–B": 1.7, "V–B": 2.35, "Al–B": 2.36}, "neighbours": {"V": "12 B at 2.35 Å and 6 V at 2.95 Å", "Al": "12 B at 2.36 Å", "B": "3 B at 1.70 Å, 3 V at 2.35 Å and 3 Al at 2.36 Å"}, "shortest_distances_of_other_pairs_Å": {"Al–Al": 2.95, "V–Al": 3.24}, "lowest_mixture_of_other_formulas": [{"formula": "VB2", "space_group": "P6/mmm", "share_of_atoms": 0.5, "formation_energy_eV_per_atom": -0.774, "structure_is_from": "the Materials Project"}, {"formula": "Al23B50", "space_group": "P-1", "share_of_atoms": 0.487, "formation_energy_eV_per_atom": -0.065, "structure_is_from": "the Materials Project"}, {"formula": "Al", "share_of_atoms": 0.013}], "energy_above_that_mixture_meV_per_atom": 39}, "structure": {"cell": {"a": 2.951, "c": 6.489}, "sites": [["V", "1a", 0, 0, 0], ["Al", "1b", 0, 0, 0.5], ["B", "4h", "1/3", "2/3", 0.2484]], "relaxed_in": "r²SCAN", "before_relaxation": {"source": "a calculated one from the Open Quantum Materials Database", "space_group": "P6/mmm", "cell": {"a": 2.953, "c": 6.507}, "sites": [["V", "1a", 0, 0, 0], ["Al", "1b", 0, 0, 0.5], ["B", "4h", "1/3", "2/3", 0.2463]]}}, "notes_on_the_results": {"notes": ["Another structure of this formula, one from Alexandria in space group Immm, lies 17 meV per atom below the crystal. That structure has a formation energy of −0.396 eV per atom and 8.1 Å³ per atom, and is listed with 6 atoms in its primitive cell. On its own mesh of k-points, that structure's gap is zero in r²SCAN.", "Only some starts reach its moments, and DFT often gives such a metal moments that the real one lacks, so this one's may not be real.", "Its electrons could fill whole bands, but these overlap the next by at least 1.05 eV."]}, "run_times": {"relaxation_and_ground_state": ["The learned potential PET-OMat, first guess at the structure, which DFT may not use (6 atoms): 8 s on 4 vCPUs (AMD EPYC).", "r²SCAN single point, 11 runs: from 6 s (6 atoms, 864 k-points, spin-polarised, light settings) to 13 s (6 atoms, 3,000 k-points) on 4 vCPUs, summing to 91 s.", "r²SCAN single point (12 atoms, 1,500 k-points, spin-polarised): 8 s on 16 vCPUs (AMD EPYC).", "r²SCAN relaxation, 4 runs (6 atoms, 1,014 k-points, spin-polarised): from 9 s (8 steps) to 23 s (6 steps) on 4 vCPUs, summing to 61 s.", "r²SCAN relaxation (12 atoms, 400 k-points, spin-polarised, 6 steps): 9 s on 16 vCPUs (AMD EPYC).", "r²SCAN single point with band energies (12 atoms, 1,500 k-points, bands at 478 k-points, spin-polarised): 15 s on 16 vCPUs (AMD EPYC).", "Together these used 19 vCPU-minutes."]}}